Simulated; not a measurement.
{"material": "amorphous Ge₄₀Sb₁₄Te₄₆", "nominal_atomic_percent": {"Ge": 40.0, "Sb": 14.0, "Te": 46.0}, "how_its_cells_were_made": "A learned potential (a NEP) cooled 6 melts of about 100 atoms (starting temperature 1200 K) at 0.7 K/ps, under 0.3 GPa, and another, PET-MAD, annealed them. VASP, in r²SCAN+rVV10 without spin, then relaxed each glass's atoms and volume at 0 K. The melts were cooled under a load, which was chosen to bring six trial glasses near their measured densities. So fast a quench leaves more disorder than a real glass has, and the composition may really crystallise or unmix.", "cells": 6, "density": {"method": "The volume that VASP's r²SCAN+rVV10 gave after the learned potential's quench.", "known_error": "It was about 4% under the measured density in 32 chalcogenide glasses and films.", "g_per_cm3": 5.6}, "thermal_conductivity": {"method": "Calculated by the harmonic theory of Allen and Feldman, in r²SCAN+rVV10 without spin, by our plane-wave PAW DFT code. That relaxed each cell's atoms again at its volume, to 0.003 eV/Å, and found its force constants by perturbation theory, at 300 eV and Γ. They were interpolated to 4×4×4 wavevectors. The long-ranged forces of the Born charges are left out in every cell, where the filled and empty levels at that k-point, which may be a defect's, lie within 0.5 eV, and the levels there are smeared by 0.05 eV. A mode's diffusivity sums its couplings to the others by the heat flux, and we gave that sum's delta function a Gaussian's standard deviation of 0.31 to 0.32 meV, which is four spacings of the lower half of the modes. The modes have Bose–Einstein statistics, and the structure is frozen at every temperature. Anharmonicity, the long free paths of sound waves, any electrons' heat and a film's interfaces are left out.", "known_error": "It usually reads low, and it failed its check on changes. For about 35 chalcogenide glasses and films at room temperature, it gave a median of about 0.75 of the measured value, and 0.6 to 1.15 for eight in ten. Most bulk selenides read about 0.7, as did Ge₂Sb₂Te₅, the best-measured film, while one laboratory's films and two Te-rich glasses mostly read high. It followed the changes among bulk Ge–Ga–Se glasses, but among like tellurides it did worse than assuming none. Other temperatures are unchecked, and many such glasses soften or crystallise below 600 K.", "numerical_tests": "In tests on about ten chalcogenide cells, another k-point moved the value at 300 K by up to 4%, and the recommended 500 eV by about 1% at most. Leaving out the Born charges' forces lowered it by 2 to 6%. VASP's force constants, with our own sum, gave 7% more in one cell. Twice the atoms moved GeSe₂'s by −1 ± 3%.", "cautions": ["Some of these results are doubtful; see the notes after them."], "at_300_k_w_per_m_k": 0.165, "its_standard_error_over_the_cells": 0.003, "by_cell_at_300_k_w_per_m_k": {"1": 0.168, "2": 0.166, "3": 0.159, "4": 0.174, "5": 0.171, "6": 0.155}, "thermal_diffusivity_at_300_k_mm2_per_s": 0.128, "by_temperature_w_per_m_k": {"100 K": 0.154, "150 K": 0.161, "200 K": 0.164, "250 K": 0.165, "300 K": 0.165, "400 K": 0.166, "500 K": 0.166, "600 K": 0.167}, "notes_on_the_results": {"cautions": ["In cell 1, some interpolated modes away from Γ are imaginary, and are left out.", "In cell 1, halving or doubling the Gaussian changes the value at 100 K by 10%."]}}, "minimum_thermal_conductivity": {"method": "Cahill and Pohl's formula, for comparison, with the speeds of sound from Voigt's averages of VASP's r²SCAN+rVV10 elastic constants. For those a learned potential proposed how the ions follow a strain.", "known_error": "It reads high. For about 35 chalcogenides, the value at 300 K was a median 1.3 times the measured one, and 1.1 to 2.1 for eight in ten. Such cells' Young's moduli average about 14% under the measured ones, so the speeds are probably a little low.", "longitudinal_and_transverse_speeds_km_per_s": [2.55, 1.4], "at_300_k_w_per_m_k": 0.3, "at_high_temperature_w_per_m_k": 0.3}, "thermodynamics": {"method": "Our harmonic sums over the same r²SCAN+rVV10 modes of our DFT code, at constant volume.", "known_error": "They weren't checked against measurements. They leave out anharmonicity, expansion, the glass transition and the configurational entropy.", "heat_capacity_j_per_g_k": {"100 K": 0.187, "150 K": 0.212, "200 K": 0.222, "250 K": 0.228, "300 K": 0.231, "400 K": 0.234, "500 K": 0.235, "600 K": 0.236}, "vibrational_entropy_at_300_k_j_per_k_and_mole_of_atoms": 45.8, "zero_point_energy_mev_per_atom": 20.8}, "vibrations": {"method": "Our sums over the same harmonic r²SCAN+rVV10 modes and Allen–Feldman diffusivities of our DFT code, with the cells pooled. A participation ratio is 1 where all atoms share a mode's energy equally.", "known_error": "They weren't checked against measurements. In four cells of various glasses, VASP's wavenumbers agreed within about 5 cm⁻¹ (root mean square). So small a cell describes the lowest band poorly, and overstates a localised mode's participation ratio.", "columns": ["per cent of the modes", "their mean diffusivity in mm²/s", "per cent of the conductivity at 300 K", "their mean participation ratio at Γ"], "by_wavenumber_per_cm": {"0 to 20": [2.0, 0.644, 10.6, 0.34], "20 to 40": [9.9, 0.31, 24.8, 0.45], "40 to 60": [14.7, 0.222, 26.1, 0.48], "60 to 80": [14.9, 0.16, 19.0, 0.48], "80 to 100": [10.1, 0.101, 8.1, 0.36], "100 to 120": [5.6, 0.058, 2.6, 0.22], "120 to 140": [7.5, 0.05, 2.9, 0.22], "140 to 160": [9.1, 0.041, 2.9, 0.2], "160 to 180": [8.5, 0.028, 1.8, 0.16], "180 to 200": [5.8, 0.015, 0.7, 0.1], "200 to 220": [5.8, 0.012, 0.5, 0.07], "220 to 240": [3.4, 0.007, 0.2, 0.06], "240 to 260": [1.6, 0.003, 0.0, 0.05], "260 to 280": [0.9, 0.001, 0.0, 0.03], "280 to 300": [0.2, 0.0, 0.0, 0.04]}}, "run_times": ["r²SCAN+rVV10 relaxation, perturbation theory and Allen–Feldman sums in our DFT code, 6 runs (100 atoms): 916 to 1,060 s each on 16 vCPUs (AMD EPYC)."]}